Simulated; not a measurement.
{"formula": "Ta5Si3N", "space_group": "P6_3/mcm", "property": "optical response and colour of a metal", "method": {"name": "r²SCAN", "program": "dft", "known_error": "In our tests on 21 metals, its reflectance near 633 nm missed the measured one by 4 percentage points in the median, but by 19 to 28 in copper, TiN and AuAl₂, and in an earlier test by 38 in VN."}, "notes": ["The spectrum is that of independent particles, without local fields or spin–orbit coupling. The free electrons' damping isn't calculated, but taken as 0.1 eV. The transitions between bands are smeared by 0.1 eV, and their lifetimes, which would smooth peaks and dips, are left out.", "A reflectance is a flat surface's at normal incidence, and the colour is that of its mirror reflection in daylight. They and ε are means over polarisations. The film is free-standing and has that mean ε, and the sunlight is AM1.5G. The sphere is far smaller than the wavelength, and a value for a range is a mean over photon energy.", "The lowest plasmon is taken as the first energy at which ε₁ rises through zero with an ε₂ under 2, or under 5 if that zero is sharp. The strongest peak of energy loss can lie far higher. Over 8 eV ε₁ often grazes zero, so the plasmon can be many eV wide, and another zero could have counted. Its energy hasn't been tested against measurement."], "structure": {"cell": {"a": 7.437, "c": 5.376}, "sites": [["Ta", "4d", "1/3", "2/3", 0], ["Ta", "6g", 0.2352, 0, 0.25], ["Si", "6g", 0.5947, 0, 0.25], ["N", "2b", 0, 0, 0]], "relaxed_in": "r²SCAN", "starting_structure": "a calculated one from the Materials Project"}, "values": {"unscreened_plasma_energy_of_free_electrons_eV": 3.74, "least_unscreened_plasma_energy_over_polarisations_eV": 3.27, "polarisation_of_plasmon_and_onset": "along c", "lowest_plasmon_eV": 21.13, "interband_onset_eV": null, "reflectance_percent": {"450 nm": 45, "550 nm": 54, "633 nm": 59, "650 nm": 59}, "permittivity_at_633_nm": {"ε1": -3.0, "ε2": 25}, "interband_ε2": {"0.5 eV": 76, "0.75 eV": 51, "1 eV": 48, "1.25 eV": 37, "1.5 eV": 35, "2 eV": 24, "3 eV": 15, "5 eV": 11}, "plasmonic_quality_−ε1/ε2_at_633_nm": 0.12, "colour_CIELAB": {"L*": 79, "a*": 1, "b*": 9, "C*": 9}, "sunlight_absorbed_by_an_opaque_piece_percent": 41, "daylight_through_a_10_nm_film_percent": 23, "width_of_hyperbolic_range_eV": 0.0, "absorption_of_a_small_sphere_in_water_um2_per_um3": {"400 to 700 nm": 14, "700 to 1350 nm": 4.0}, "mean_interband_ε2_from_800_to_2500_nm": 47}, "ground_state": {"method": "r²SCAN", "program": "dft", "energy_above_hull_meV_per_atom": 57, "magnetic_order": "none"}, "notes_on_the_results": {"notes": ["The free electrons' plasma energy is 3.74 eV (3.3 across c and 4.5 along c). The plasmon is given for light polarised along c, where the crystal conducts best. That polarisation's ε₁ first rises through zero at 2.02 eV, but with an ε₂ of 20 that is too damped to count as a plasmon. The lowest zero that is sharp, or has little loss, is the plasmon at 21.13 eV.", "For light polarised along c, the ε₂ of the transitions between bands is already over 1 at 0.3 eV, the lowest energy that is looked at, so no onset is given. A clear window, in which it stays under 1 just above the plasmon, is looked for only where the plasmon lies under 5 eV.", "At 633 nm, depending on the polarisation, it reflects 61% across c and 54% along c, a contrast of 7 points.", "The absorption of a small sphere of it in water has no strong, clear peak between 0.5 and 5 eV, but rises to 42 μm² per μm³ by 5 eV. The sphere's plasmon needs ε₁ near −3.5 and a small ε₂.", "From 2.02 eV to 2.73 eV, ε₁ is negative for one polarisation and positive for another, and that is the widest of several such stretches. But to count as hyperbolic it has to be larger in size than ε₂ in both, and no such range is 0.05 eV wide. Within that stretch it comes nearest at 2.57 eV, where ε is −1.7 + 15i across c and 1.7 + 16i along c."]}, "run_times": {"this_property": ["r²SCAN single point with independent-particle optics (18 atoms, 288 k-points, 130 empty bands): 75 min on 4 vCPUs (AMD EPYC)."]}}